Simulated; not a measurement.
{"formula": "Gd2YMg3Rh2Pd", "space_group": "Amm2", "property": "relaxed structure and formation energy", "method": {"name": "r²SCAN", "program": "dft", "known_error": "On alloys and other crystals with few anions or none in our tests, it missed measured formation enthalpies by 0.05 eV per atom and volumes by 1.5% on average. Its competing phases and elements may have used any of our builds. Put on one zero, their energies agreed within 0.13 meV per atom in nine of ten, but about one magnetic run in fifty ended in another state."}, "notes": ["A learned potential took the relaxation's first steps, and DFT finished it. No distortion of lower symmetry was looked for, except any that an order of spins or orbitals brings, so the crystal may be unstable against one.", "The hull is built from a list of measured and predicted phases of these elements, in the same method. Most of those were relaxed by a learned potential and then loosely by DFT, which in a few left the potential's cell as it was.", "In our tests the cohesive energies of 22 transition metals missed by 0.4 eV per atom on average, and a compound carries its elements' errors in proportion.", "The states at the Fermi level are averaged over about 0.1 eV.", "A label such as Mg1 counts that element's sites, in the structure's order.", "Our list of phases has no other structure of this formula, so none was compared.", "r²SCAN can choose the wrong magnetic order in a metal."], "caution": "Some of these results are doubtful; see the notes after them.", "structure": {"cell": {"a": 4.026, "b": 12.783, "c": 7.369}, "sites": [["Gd", "4d", 0, 0.2089, 0], ["Y", "2a", 0, 0, 0.374], ["Mg", "2b", 0.5, 0, 0.0377], ["Mg", "4e", 0.5, 0.1216, 0.6674], ["Rh", "4e", 0.5, 0.1673, 0.291], ["Pd", "2a", 0, 0, 0.7907]], "relaxed_in": "r²SCAN", "before_relaxation": {"source": "a calculated one from the Open Quantum Materials Database", "space_group": "Amm2", "cell": {"a": 4.032, "b": 12.855, "c": 7.394}, "sites": [["Gd", "4d", 0, 0.2082, 0], ["Y", "2a", 0, 0, 0.3769], ["Mg", "2b", 0.5, 0, 0.0403], ["Mg", "4e", 0.5, 0.1227, 0.668], ["Rh", "4e", 0.5, 0.1672, 0.2916], ["Pd", "2a", 0, 0, 0.7923]]}}, "values": {"formation_energy_eV_per_atom": -0.644, "energy_above_hull_meV_per_atom": 0, "cohesive_energy_eV_per_atom": 4.23, "band_gap_eV": 0.0, "states_at_fermi_level_per_eV_per_atom": 0.67, "unenhanced_sommerfeld_coefficient_mJ_per_K2_per_mol_of_atoms": 1.58, "density_g_per_cm3": 6.91, "volume_Å3_per_atom": 21.07, "magnetic_order": "antiferromagnetic", "kind_of_order_is_decided_in_this_method": false, "net_moment_μB_per_formula_unit": 0.0, "dimensions_of_bonding": 3, "is_polar": true, "nearest_neighbours_Å": {"Mg–Pd": 2.7, "Mg–Rh": 2.83, "Gd–Rh": 2.99, "Y–Rh": 3.0}, "neighbours": {"Gd": "4 Rh at 2.99 Å, 1 Pd at 3.08 Å and 6 Mg (2 at 3.20 and 4 at 3.36 Å)", "Y": "4 Rh at 3.00 Å, 1 Pd at 3.07 Å and 6 Mg (2 at 3.19 and 4 at 3.34 Å)", "Mg1": "2 Pd at 2.71 Å, 2 Rh at 2.84 Å, 2 Mg at 3.14 Å, 2 Y at 3.19 Å and 4 Gd at 3.36 Å", "Mg2": "2 Pd at 2.70 Å, 2 Rh at 2.83 and 2.85 Å, 2 Mg at 3.11 and 3.14 Å, 4 Gd (2 at 3.20 and 2 at 3.36 Å) and 2 Y at 3.34 Å", "Rh": "3 Mg (1 at 2.83, 1 at 2.84 and 1 at 2.85 Å), 4 Gd at 2.99 Å and 2 Y at 3.00 Å", "Pd": "6 Mg (4 at 2.70 and 2 at 2.71 Å), 1 Y at 3.07 Å and 2 Gd at 3.08 Å"}, "shortest_distances_of_other_pairs_Å": {"Gd–Gd": 3.83, "Gd–Y": 3.83}, "lowest_mixture_of_other_formulas": [{"formula": "GdMgPd", "space_group": "P-62m", "share_of_atoms": 0.333, "formation_energy_eV_per_atom": -0.646, "structure_is_from": "the Materials Project"}, {"formula": "GdMgRh", "space_group": "Pnma", "share_of_atoms": 0.333, "formation_energy_eV_per_atom": -0.623, "structure_is_by_analogy": true}, {"formula": "YMgRh", "space_group": "Pnma", "share_of_atoms": 0.333, "formation_energy_eV_per_atom": -0.664, "structure_is_by_analogy": true}], "energy_above_that_mixture_meV_per_atom": 0}, "notes_on_the_results": {"notes": ["The formation energy is relative to ferromagnetic hcp Gd, hcp Y (ferromagnetic in r²SCAN, unlike the real metal; the moments lower that metal by about 40 meV per Y atom), hcp Mg, fcc Rh and fcc Pd (ferromagnetic in r²SCAN, unlike the real metal; the moments lower that metal by about 10 meV per Pd atom).", "The magnetic order is undecided, since the lowest states are too close to rank with confidence."]}, "run_times": {"relaxation_and_ground_state": ["The learned potential PET-OMat, first guess at the structure, which DFT may not use (9 atoms): 11 s on 4 vCPUs (AMD EPYC).", "r²SCAN single point, 4 runs (9 atoms, spin-polarised): from 26 s (168 k-points, light settings) to 77 s (192 k-points, light settings) on 4 vCPUs (Intel Xeon), summing to 3.2 min.", "r²SCAN single point, 8 runs (spin-polarised): from 24 s (18 atoms, 84 k-points, light settings) to 52 s (9 atoms, 480 k-points) on 16 vCPUs (Intel Xeon), summing to 4.2 min.", "r²SCAN relaxation, 3 runs (spin-polarised, 5 steps): from 40 s (9 atoms, 225 k-points) to 2.4 min (18 atoms, 240 k-points) on 16 vCPUs (Intel Xeon), summing to 4.3 min.", "r²SCAN single point with band energies (18 atoms, 240 k-points, bands at 108 k-points, spin-polarised): 1.9 min on 16 vCPUs (Intel Xeon).", "Together these used 3.0 vCPU-hours."]}}